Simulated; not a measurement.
{"material": "Au(001) on TaN-ended Ta₂N(−12−11) (ε-Fe₂N structure)", "family": "metal films on conducting carbides and nitrides", "design": {"metal": "Au(001)", "substrate": "Ta2N(-12-11):TaN"}, "interface": "Au(001) on TaN-ended Ta₂N(−12−11) (ε-Fe₂N structure)", "metal_structure": "fcc", "model": "A clean film on a clean face, at 0 K. It is strained to a common cell with at least six of its atoms to a layer, and never to a smaller one or a multiple of that, even where the two lattices match, so it usually meets the face at many different sites. The work of adhesion is the work to part them, or twice the metal's surface energy if that is less. The contact angle follows from it by the Young–Dupré equation.", "method": "r²SCAN+rVV10 with PAW at 450 eV, in the DFT code. The learned potential PET-MAD searched for the face's reconstruction and the film's placing, and DFT relaxed the lowest that it found, with the ceramic's lower half held and the film's outer layers rigid. There is no dipole correction. Each material's crystal and surface energy, and an insulator's band edges, were calculated once beforehand, and aren't among this design's timed runs.", "check_against_measurements": {"summary": "The work of adhesion was compared with published wetting, mostly read at second hand (Samsonov 1980, Xiao 1996, Nicholas 1998, Frage 2002, and others). Nearly all is of liquid drops, whose works were divided by 0.78, the median ratio of the liquids' measured tensions to the calculated surface energies. Only six pairs on these crystals were scored, too few for a verdict. Changes between Ag, Cu, Co and Ni on TiN were 0.89 J/m² off, against 1.68 for predicting none. The one change of substrate was 2.7 J/m² off, against a single doubtful angle for Co on ZrN, so the least change is supported only for a change of metal. On TiN and TiC, Ag, Cu, Co and Sn came out 0.5 to 1.2 J/m² too high. Pairs that reacted in the laboratory or were disputed were left out, though some are allowed here, such as Co on TiC. The angle was not scored, and the height is unchecked. Those six are all on the rock salt structure. Two that were found later, Cu on Mo₂C and Ag on Ti₂SnC, were missed by 0.1 and 0.2 J/m². The second was calculated to wet fully, so its value is just twice silver's surface energy. The other structures are unchecked, as are films of Sb, Bi and compounds.", "properties": {"work of adhesion": {"bar": "missed, with an error in a change of 1.30 J/m² where at most 0.45 was allowed, on 4 independent changes where 8 were needed", "least_change_taken_as_resolved": "1.5 J/m²"}}}, "warnings": ["This face's ending names its highest atoms, or an ionic crystal's highest cation, which needn't make up its whole outer plane."], "work_of_adhesion_J_per_m2": 2.79, "work_to_part_J_per_m2": 3.53, "work_to_part_before_sides_relax_J_per_m2": 4.15, "work_to_part_by_PET_MAD_J_per_m2": 3.05, "given_back_as_sides_relax_J_per_m2": {"film": 0.26, "ceramic": 0.37}, "contact_angle_degrees": 0, "metal_surface_energy_J_per_m2": 1.39, "ceramic_surface_energy_mean_of_both_faces_J_per_m2": 2.78, "first_layer_above_highest_ceramic_atom_angstrom": 2.06, "first_layer_to_nearest_ceramic_atom": {"Au–Ta": {"least_angstrom": 2.74, "mean_angstrom": 2.85, "film_atoms": 12, "film_atoms_near_the_least": 12, "near_means_within_angstrom": 0.35}, "Au–N": {"least_angstrom": 2.69, "mean_angstrom": 3.2, "film_atoms": 12, "film_atoms_near_the_least": 4, "near_means_within_angstrom": 0.35}}, "in_the_top_angstrom_of_a_cell_of_the_bare_face": "2 N and 6 Ta", "area_angstrom2": 102.1, "film_principal_strains": [0.0512, -0.037], "angle_as_laid_between_film_shortest_in_plane_bond_and_face_shortest_repeat_degrees": 39.3, "k_mesh": [3, 2, 1], "crystals": ["Ta₂N is indexed in P-31m, with a = 5.279 Å, c = 4.921 Å, as DFT relaxed it. It started from the Materials Project's entry mp-1079438, which PET-MAD relaxed first."], "structure_relaxed_by_PET_MAD": {"cell_angstrom": [[5.792, 7.075, 0.0], [-8.641, 7.075, 0.0], [0.0, 0.0, 27.644]], "elements": ["Ta", "Ta", "Ta", "Ta", "Ta", "Ta", "N", "N", "N", "N", "Ta", "Ta", "Ta", "Ta", "Ta", "Ta", "N", "N", "Ta", "Ta", "Ta", "Ta", "Ta", "Ta", "N", "N", "N", "N", "Ta", "Ta", "Ta", "Ta", "Ta", "Ta", "N", "N", "Ta", "Ta", "Ta", "Ta", "Ta", "Ta", "N", "N", "N", "N", "Ta", "Ta", "Ta", "Ta", "Ta", "Ta", "N", "N", "Ta", "Ta", "Ta", "Ta", "Ta", "Ta", "N", "N", "N", "N", "Ta", "Ta", "Ta", "Ta", "Ta", "Ta", "N", "N", "Au", "Au", "Au", "Au", "Au", "Au", "Au", "Au", "Au", "Au", "Au", "Au", "Au", "Au", "Au", "Au", "Au", "Au", "Au", "Au", "Au", "Au", "Au", "Au", "Au", "Au", "Au", "Au", "Au", "Au", "Au", "Au", "Au", "Au", "Au", "Au", "Au", "Au", "Au", "Au", "Au", "Au", "Au", "Au", "Au", "Au", "Au", "Au"], "positions_angstrom": [[-6.75, 5.494, 13.643], [0.504, 5.535, 13.645], [-1.386, 3.216, 13.632], [-2.898, 10.252, 13.673], [2.39, 7.894, 13.674], [-4.848, 7.801, 13.629], [-1.593, 5.287, 13.439], [-3.032, 12.35, 13.429], [0.309, 7.613, 13.432], [-6.916, 7.6, 13.437], [0.091, 9.737, 13.339], [1.512, 2.646, 13.288], [-3.713, 5.07, 13.286], [3.486, 5.069, 13.339], [-0.375, 0.308, 13.224], [-1.795, 7.388, 13.221], [-1.887, 1.564, 12.346], [-3.325, 8.621, 12.344], [-3.387, 2.772, 11.358], [-4.811, 9.847, 11.358], [-1.47, 5.132, 11.269], [-2.899, 12.198, 11.275], [0.479, 7.51, 11.276], [-6.746, 7.504, 11.27], [0.266, 9.645, 11.176], [1.691, 2.571, 11.151], [-3.608, 4.912, 11.151], [3.608, 4.912, 11.177], [-3.793, 7.062, 10.962], [3.418, 7.062, 10.975], [-1.877, 9.404, 10.974], [-0.453, 2.323, 10.961], [-5.74, 4.694, 10.989], [1.484, 4.702, 10.989], [-7.211, 5.899, 9.954], [0.012, 5.906, 9.954], [-0.046, 0.038, 8.975], [-1.471, 7.113, 8.975], [0.46, 9.472, 8.974], [1.884, 2.397, 8.974], [-3.403, 4.754, 8.974], [3.814, 4.754, 8.974], [-3.608, 6.893, 8.788], [3.608, 6.893, 8.788], [-1.678, 9.251, 8.788], [-0.253, 2.177, 8.788], [-1.838, 11.378, 8.619], [-0.414, 4.303, 8.619], [-5.725, 6.631, 8.619], [1.492, 6.631, 8.619], [-2.381, 1.95, 8.574], [-3.805, 9.024, 8.574], [1.892, 10.266, 7.622], [-5.324, 10.266, 7.622], [-5.412, 4.431, 6.736], [1.805, 4.431, 6.736], [-3.42, 6.739, 6.606], [3.796, 6.739, 6.606], [-1.487, 9.098, 6.606], [-0.062, 2.023, 6.606], [-1.685, 11.241, 6.297], [-0.261, 4.166, 6.297], [-5.561, 6.509, 6.298], [1.656, 6.509, 6.298], [1.37, 8.58, 6.499], [-5.846, 8.58, 6.499], [-2.348, 4.039, 6.504], [-3.772, 11.113, 6.504], [-7.742, 6.339, 6.347], [-0.525, 6.339, 6.347], [5.266, 7.505, 5.5], [-1.951, 7.505, 5.5], [-7.715, 19.998, 15.687], [-6.452, 17.362, 15.369], [-4.216, 15.44, 15.657], [-10.298, 21.289, 16.093], [-9.699, 17.678, 15.702], [-8.145, 15.267, 16.113], [-6.22, 13.11, 15.708], [-12.211, 19.092, 16.116], [-5.79, 22.324, 15.651], [-4.126, 20.024, 16.092], [-2.315, 17.781, 15.694], [-8.138, 24.115, 15.367], [-8.18, 21.726, 17.919], [-6.181, 19.767, 18.012], [-4.139, 17.846, 17.904], [-1.821, 16.283, 18.008], [-10.152, 19.254, 18.07], [-8.01, 17.501, 17.956], [-5.971, 15.61, 17.931], [-3.779, 13.957, 18.082], [-12.143, 16.892, 17.936], [-10.08, 15.074, 18.084], [-7.892, 13.203, 18.061], [-5.753, 11.452, 17.955], [-8.202, 19.498, 20.094], [-6.042, 17.729, 20.094], [-3.882, 15.96, 20.094], [-10.363, 21.266, 20.094], [-10.133, 17.139, 20.094], [-7.973, 15.371, 20.094], [-5.812, 13.602, 20.094], [-12.293, 18.908, 20.094], [-6.272, 21.856, 20.094], [-4.111, 20.087, 20.094], [-1.951, 18.318, 20.094], [-8.432, 23.624, 20.094], [-8.317, 21.561, 22.144], [-6.157, 19.792, 22.144], [-3.997, 18.024, 22.144], [-1.836, 16.255, 22.144], [-10.248, 19.203, 22.144], [-8.088, 17.434, 22.144], [-5.927, 15.666, 22.144], [-3.767, 13.897, 22.144], [-12.179, 16.845, 22.144], [-10.018, 15.076, 22.144], [-7.858, 13.307, 22.144], [-5.698, 11.539, 22.144]]}, "structure_relaxed_by_DFT": {"cell_angstrom": [[5.792, 7.075, 0.0], [-8.641, 7.075, 0.0], [0.0, 0.0, 27.644]], "elements": ["Ta", "Ta", "Ta", "Ta", "Ta", "Ta", "N", "N", "N", "N", "Ta", "Ta", "Ta", "Ta", "Ta", "Ta", "N", "N", "Ta", "Ta", "Ta", "Ta", "Ta", "Ta", "N", "N", "N", "N", "Ta", "Ta", "Ta", "Ta", "Ta", "Ta", "N", "N", "Ta", "Ta", "Ta", "Ta", "Ta", "Ta", "N", "N", "N", "N", "Ta", "Ta", "Ta", "Ta", "Ta", "Ta", "N", "N", "Ta", "Ta", "Ta", "Ta", "Ta", "Ta", "N", "N", "N", "N", "Ta", "Ta", "Ta", "Ta", "Ta", "Ta", "N", "N", "Au", "Au", "Au", "Au", "Au", "Au", "Au", "Au", "Au", "Au", "Au", "Au", "Au", "Au", "Au", "Au", "Au", "Au", "Au", "Au", "Au", "Au", "Au", "Au", "Au", "Au", "Au", "Au", "Au", "Au", "Au", "Au", "Au", "Au", "Au", "Au", "Au", "Au", "Au", "Au", "Au", "Au", "Au", "Au", "Au", "Au", "Au", "Au"], "positions_angstrom": [[-6.788, 5.475, 13.588], [0.508, 5.571, 13.59], [-1.35, 3.241, 13.585], [-2.944, 10.233, 13.656], [2.394, 7.936, 13.656], [-4.87, 7.755, 13.581], [-1.604, 5.294, 13.401], [-3.063, 12.349, 13.394], [0.297, 7.638, 13.396], [-6.932, 7.601, 13.402], [0.092, 9.727, 13.287], [1.521, 2.618, 13.257], [-3.692, 5.064, 13.257], [3.489, 5.064, 13.289], [-0.382, 0.3, 13.187], [-1.795, 7.388, 13.184], [-1.902, 1.583, 12.354], [-3.353, 8.626, 12.353], [-3.388, 2.786, 11.32], [-4.826, 9.845, 11.32], [-1.454, 5.152, 11.244], [-2.898, 12.194, 11.251], [0.483, 7.507, 11.251], [-6.764, 7.482, 11.243], [0.269, 9.654, 11.169], [1.689, 2.567, 11.152], [-3.608, 4.911, 11.152], [3.596, 4.905, 11.17], [-3.811, 7.066, 10.948], [3.39, 7.067, 10.966], [-1.891, 9.431, 10.966], [-0.464, 2.341, 10.948], [-5.733, 4.696, 10.946], [1.482, 4.692, 10.946], [-7.205, 5.886, 9.946], [0.023, 5.901, 9.947], [-0.046, 0.038, 8.975], [-1.471, 7.113, 8.975], [0.46, 9.472, 8.974], [1.884, 2.397, 8.974], [-3.403, 4.754, 8.974], [3.814, 4.754, 8.974], [-3.608, 6.893, 8.788], [3.608, 6.893, 8.788], [-1.678, 9.251, 8.788], [-0.253, 2.177, 8.788], [-1.838, 11.378, 8.619], [-0.414, 4.303, 8.619], [-5.725, 6.631, 8.619], [1.492, 6.631, 8.619], [-2.381, 1.95, 8.574], [-3.805, 9.024, 8.574], [1.892, 10.266, 7.622], [-5.324, 10.266, 7.622], [-5.412, 4.431, 6.736], [1.805, 4.431, 6.736], [-3.42, 6.739, 6.606], [3.796, 6.739, 6.606], [-1.487, 9.098, 6.606], [-0.062, 2.023, 6.606], [-1.685, 11.241, 6.297], [-0.261, 4.166, 6.297], [-5.561, 6.509, 6.298], [1.656, 6.509, 6.298], [1.37, 8.58, 6.499], [-5.846, 8.58, 6.499], [-2.348, 4.039, 6.504], [-3.772, 11.113, 6.504], [-7.742, 6.339, 6.347], [-0.525, 6.339, 6.347], [5.266, 7.505, 5.5], [-1.951, 7.505, 5.5], [-7.794, 19.897, 15.643], [-6.399, 17.385, 15.347], [-4.158, 15.483, 15.608], [-10.33, 21.238, 15.995], [-9.74, 17.606, 15.659], [-8.095, 15.275, 16.035], [-6.174, 13.147, 15.665], [-12.215, 19.051, 16.035], [-5.84, 22.239, 15.604], [-4.076, 20.064, 15.994], [-2.242, 17.859, 15.648], [-8.151, 24.054, 15.346], [-8.18, 21.737, 17.756], [-6.149, 19.786, 17.871], [-4.142, 17.853, 17.751], [-1.83, 16.249, 17.869], [-10.173, 19.216, 17.959], [-7.972, 17.527, 17.83], [-5.949, 15.627, 17.843], [-3.796, 13.924, 17.951], [-12.146, 16.874, 17.843], [-10.051, 15.098, 17.952], [-7.856, 13.232, 17.958], [-5.767, 11.407, 17.828], [-8.198, 19.492, 19.9], [-6.038, 17.723, 19.9], [-3.878, 15.954, 19.9], [-10.359, 21.26, 19.9], [-10.129, 17.133, 19.9], [-7.969, 15.365, 19.9], [-5.809, 13.596, 19.9], [-12.29, 18.902, 19.9], [-6.268, 21.85, 19.9], [-4.107, 20.081, 19.9], [-1.947, 18.312, 19.9], [-8.428, 23.618, 19.9], [-8.313, 21.555, 21.95], [-6.153, 19.786, 21.95], [-3.993, 18.018, 21.95], [-1.832, 16.249, 21.95], [-10.244, 19.197, 21.95], [-8.084, 17.428, 21.95], [-5.923, 15.66, 21.95], [-3.763, 13.891, 21.95], [-12.175, 16.839, 21.95], [-10.014, 15.07, 21.95], [-7.854, 13.301, 21.95], [-5.694, 11.533, 21.95]]}, "work_of_adhesion_is_capped": "The calculated work to part is larger than the metal's own work of cohesion, so the work of adhesion is the latter. The work to part is the interface's, and a margin of under about 0.1 J/m² doesn't settle which would break first.", "run_times": ["search of a film's placings with PET-MAD (120 atoms): 101 s on 16 vCPUs (AMD EPYC).", "r²SCAN+rVV10 relaxation of a slab, 5 runs (48 to 120 atoms): 68 to 518 s each on 16 vCPUs (AMD EPYC)."]}